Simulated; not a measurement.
{"formula": "Mg2Ge", "space_group": "Fm-3m", "property": "the elastic constants, and the bulk, shear and Young's moduli", "method": {"name": "small strains, starting from the crystal as relaxed in OFR2", "program": "VASP 6.6.1", "run_in": "OFR2", "as_run": ["VASP strained the relaxed crystal, in OFR2."], "in_general": "The cell is strained slightly along each independent direction, its atoms are relaxed, and the elastic constants are read from the stresses, in the ground state's own method and magnetic order. The moduli are Hill's means for a dense polycrystal at 0 K. They say how a perfect crystal gives at first, and nothing of when it yields or breaks. Our DFT code, VASP or ABINIT gives the forces and stresses, and our own scripts fit the constants to them. Outside our DFT code they also relax the atoms, and they correct VASP's stress for its cutoff."}, "notes": ["VASP strained the relaxed crystal, in OFR2."], "values": {"bulk_modulus_in_GPa": 56, "shear_modulus_in_GPa": 49, "Young's_modulus_in_GPa": 114}, "structure": {"cell": {"a": 6.314}, "sites": [["Mg", "8c", 0.25, 0.25, 0.25], ["Ge", "4a", 0, 0, 0]], "relaxed_in": "OFR2", "starting_structure": "a measured one from the Crystallography Open Database"}, "notes_on_the_results": {"notes": ["Elastic constants in GPa (atoms relaxed under strains of about 1%): C₁₁ = 123, C₁₂ = 22.0, C₄₄ = 48.8.", "A polycrystal, by Hill's mean: bulk modulus 55.6 GPa, shear modulus 49.5 GPa, Young's modulus 114 GPa, Poisson's ratio 0.16."]}, "run_times": {"this_calculation": ["The learned potential PET-OMat, finite-difference Hessian to precondition DFT's relaxation, 2 runs (3 atoms): 8 to 10 s each on 4 vCPUs (Intel Xeon).", "VASP, OFR2 relaxation in a fixed cell for the elastic constants, 2 runs (3 atoms, 17×17×17 k-mesh, 2 steps): 8.9 to 13 min each on 32 vCPUs.", "Together these used 12 vCPU-hours."]}}